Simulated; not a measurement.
{"formula": "Ca3Pd4Zn4", "space_group": "Immm", "property": "Bader charges", "method": {"name": "r²SCAN, with Bader's analysis of the density", "program": "our DFT code", "known_error": "In our tests on over 100 crystals, our DFT code's and VASP's mean charges of an element differed by 0.01 e in the median, and by about 0.3 e at most, in perchlorates, where our DFT code's match a calculation with all the electrons."}, "notes": ["Sites are numbered by element in the order of the structure's list, and are given only where an element's atoms differ by 0.05 e or more.", "A Bader charge is not an oxidation state: in a salt it's usually smaller, and in an alloy it also counts how the atoms share the space.", "Our own script averages the atoms' charges, and gives any maximum of the density on a bond between two like atoms of a non-metal or metalloid to those atoms.", "Electrons between the atoms, as in an electride, count as an atom's unless the density has a maximum there."], "values": {"mean_charges_e": {"Ca": 1.42, "Pd": -1.08, "Zn": 0.01}, "charges_of_unlike_sites_e": {"Zn1": 0.19, "Zn2": -0.16}, "mean_basin_volumes_Å3": {"Ca": 14.2, "Pd": 26.5, "Zn": 18.0}}, "structure": {"cell": {"a": 3.95, "b": 4.222, "c": 26.457}, "sites": [["Ca", "2a", 0, 0, 0], ["Ca", "4j", 0.5, 0, 0.3534], ["Pd", "4i", 0, 0, 0.4496], ["Pd", "4j", 0.5, 0, 0.1921], ["Zn", "4i", 0, 0, 0.2519], ["Zn", "4j", 0.5, 0, 0.098]], "relaxed_in": "r²SCAN", "starting_structure": "a calculated one from the Alexandria database"}, "ground_state": {"method": "r²SCAN", "program": "our DFT code", "energy_above_hull_meV_per_atom": 74, "magnetic_order": "none"}, "run_times": {"this_property": ["Our DFT code, r²SCAN single point with Bader charges (11 atoms, 392 k-points): 53 s on 4 vCPUs (AMD EPYC)."]}}